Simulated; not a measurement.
{"formula": "Ni12IrGe3", "space_group": "P4/mmm", "property": "electric field gradients and quadrupole couplings", "method": {"name": "r²SCAN", "program": "our DFT code", "known_error": "These runs use our DFT code's usual PAW data, as the ground state did."}, "notes": ["The gradients are for atoms at rest. Vzz is the tensor's principal value of largest size. A coupling is the size of eQVzz/h, for the isotope's tabulated quadrupole moment Q (Stone, IAEA, INDC(NDS)-0833, 2021). A site's number counts its element's sites in the structure's order.", "Spin–orbit coupling is left out, which can move the gradients at and beside Ir. In our tests it moved some heavy elements' by next to nothing, and Bi's in Bi₂Se₃ by over half.", "The gradients are those of the magnetic state, whose order, uneven filling of the orbitals or slight distortion can give a site a gradient or an asymmetry that the structure's symmetry forbids. Where it makes a site's atoms differ, the largest is given. An NQR line leaves out the hyperfine field of that order, which would split it.", "The remaining notes are on the crystal's structure and ground state.", "The magnetic orders were compared without spin–orbit coupling, which is strong on Ir, and can change which is lowest.", "r²SCAN can give a metal moments that are too large, or that the real one lacks, and can choose the wrong order."], "caution": "Some of these results are doubtful; see the notes after them.", "values": {"sites": {"Ni1": {"Vzz_1e21_V_per_m2": null}, "Ni2": {"Vzz_1e21_V_per_m2": -4.92, "asymmetry": 0.0, "isotope": "61Ni", "quadrupole_coupling_size_MHz": 19.3, "highest_NQR_line_MHz": 9.64}, "Ni3": {"Vzz_1e21_V_per_m2": -4.0, "asymmetry": 0.0, "isotope": "61Ni", "quadrupole_coupling_size_MHz": 15.7, "highest_NQR_line_MHz": 7.84}, "Ni4": {"Vzz_1e21_V_per_m2": -1.73, "asymmetry": 0.07, "isotope": "61Ni", "quadrupole_coupling_size_MHz": 6.77, "highest_NQR_line_MHz": 3.39}, "Ni5": {"Vzz_1e21_V_per_m2": -4.88, "asymmetry": 0.22, "isotope": "61Ni", "quadrupole_coupling_size_MHz": 19.1, "highest_NQR_line_MHz": 9.64}, "Ir": {"Vzz_1e21_V_per_m2": -5.22, "asymmetry": 0.0, "Vzz_axis": "along c", "isotope": "191Ir", "quadrupole_coupling_size_MHz": 103, "highest_NQR_line_MHz": 51.5}, "Ge1": {"Vzz_1e21_V_per_m2": -0.01}, "Ge2": {"Vzz_1e21_V_per_m2": -0.15, "asymmetry": 0.0, "isotope": "73Ge", "quadrupole_coupling_size_MHz": 0.704, "highest_NQR_line_MHz": 0.117}}}, "structure": {"cell": {"a": 3.553, "c": 14.195}, "sites": [["Ni", "1a", 0, 0, 0], ["Ni", "1b", 0, 0, 0.5], ["Ni", "2g", 0, 0, 0.2526], ["Ni", "4i", 0, 0.5, 0.1277], ["Ni", "4i", 0, 0.5, 0.3761], ["Ir", "1c", 0.5, 0.5, 0], ["Ge", "1d", 0.5, 0.5, 0.5], ["Ge", "2h", 0.5, 0.5, 0.253]], "relaxed_in": "r²SCAN", "starting_structure": "a calculated one from the Alexandria database"}, "ground_state": {"method": "r²SCAN", "program": "our DFT code", "energy_above_hull_meV_per_atom": 35, "magnetic_order": "ferromagnetic", "kind_of_order_is_decided_in_this_method": false}, "notes_on_the_results": {"notes": ["In 10²¹ V/m², Vzz comes out as +0.13 (asymmetry 0.00) at Ni1. That isn't given as a value, since it changes much with the k-points.", "By Löwdin's projections in our DFT code, Ir's d orbitals hold 8.07 electrons, and dxy + dx²−y² − (dxz + dyz)/2 − dz² is −0.07, with z along the axis of Vzz. These counts move charge from anions to cations, so they compare only between sites with like neighbours, and to about 0.03 electron. A positive imbalance makes Vzz more positive, but uneven p orbitals, which aren't counted, often outweigh it.", "The gradient at Ir is less sure than the known error says.", "The gradient at Ni2, Ni3, Ni4 and Ni5 is less sure than the known error says. In our repeats of gradients over 0.3 × 10²¹ V/m² that passed our other checks, our DFT code's and VASP's sizes differed by over a quarter at 17 of 48 sites of Ni, against 4% of the sites of most other elements.", "At Ni2, Ni3, Ni4, Ni5, Ge1 and Ge2, a coarser mesh of k-points may change the gradient by up to a quarter, or by 0.04 × 10²¹ V/m² where it is small.", "At Ge1 the asymmetry comes out as 0.00, and 73Ge's coupling and highest NQR line as 0.026 and 0.004 MHz. Only Vzz is given as a value, and it shows only that the gradient is near zero, since in a metal so small a one may be mostly the k-mesh's noise.", "The remaining notes are on the crystal's structure and ground state.", "The magnetic order is undecided, since the lowest states are too close to rank with confidence."]}, "run_times": {"this_property": ["Our DFT code, r²SCAN single point with electric field gradients (16 atoms, 972 k-points, spin-polarised): 1.9 min on 16 vCPUs (Intel Xeon).", "Our DFT code, r²SCAN single point with electric field gradients on a coarser k-mesh as a check (16 atoms, 484 k-points, spin-polarised): 3.4 min on 4 vCPUs (Intel Xeon).", "Our DFT code, r²SCAN single point (16 atoms, 1,352 k-points, spin-polarised): 2.4 min on 16 vCPUs (AMD EPYC).", "Together these used 82 vCPU-minutes."]}}